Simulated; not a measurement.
{"reaction": "SiH3(NsBu2) + NH3 → SiH3(NH2) + HNsBu2", "what": "Exchange of NsBu2 in (di-sec-butylamino)silane (DSBAS) with NH3, in the gas", "ligands": {"NsBu2": "di-sec-butylamido", "NH2": "amido"}, "about": "Each species is calculated as one uncharged molecule in vacuum, in its lowest form found, whatever its form in a real solid, liquid or vapour. Molecules are chosen to fill series, and some have never been made.", "series": ["Exchange of X in SiH3X with NH3, in the gas", "Exchange of NsBu2 in SiH3(NsBu2) with a co-reactant, in the gas"], "method": {"program": "The DFT code, in Gaussian basis sets, with all electrons and scalar relativity (X2C).", "structures": "Shapes, conformers and spins were searched with the learned potential OrbMol-v2. The lowest few of each spin were then relaxed in PBE0-D3(BJ), which also gave the harmonic vibrations. That used x2c-TZVPPall on C and H, and the energies' basis on other atoms.", "energies": "Single points on those structures, each with a search for lower electronic states, in x2c-TZVPPall (quadruple zeta from K on) with added diffuse functions, and with no counterpoise correction. Open shells are unrestricted, and so is a singlet where that lowers it. Each species has the spin that is lowest in ωB97M-V, which is the main method. ωB97M(2) is a double hybrid.", "CCSD(T)": "On restricted Hartree–Fock orbitals, in x2c-TZVPPall, plus MP2's change on going to x2c-QZVPPall with added diffuse functions. Hf to Hg instead have cc-pwCVTZ-PP and cc-pwCVQZ-PP, with core potentials. The valence is correlated, with any shells just under it, and the rest is frozen. It isn't extrapolated to a complete basis.", "thermal_terms": "An ideal gas at 1 bar, of rigid rotors with PBE0-D3(BJ)'s unscaled harmonic vibrations. The entropy of modes under about 100 cm⁻¹ is damped by Grimme's formula. Only one conformer counts, so entropies and free energies of floppy molecules are rough. All the methods share these terms, and the spin–orbit shift.", "charges_and_bond_orders": "Intrinsic charges and spin populations come from the DFT code's own form of intrinsic atomic orbitals, and bond orders are Wiberg–Mayer indices in similar orbitals.", "spin_orbit_coupling": "Only degenerate radicals' first-order lowering is counted, from their PBE0 orbitals, or for a free atom from the DFT code's built-in PBE atom."}, "check_against_measurements": "This reaction counts as unchecked, as the check had too few cases like it. On 30 measured exchange enthalpies (nearly all the mean, per ligand, of replacing all of a centre's halides, methyls or hydrides with HF or water), ωB97M-V is off by a mean of 5 kJ/mol (11%), and passes the marks that were set beforehand.", "check_of_the_search": "Of 139 random reactions that were searched again, with 2.5 times the effort and other random starts, 0 of 263 species and 2 of 32 saddles came out over 4 kJ/mol lower. The largest fall in a barrier was 41 kJ/mol (13%). The reaction enthalpies moved by a mean of 0.1 kJ/mol (0.04%). That leaves out 1 whose repeat hadn't ended.", "products_less_reactants": {"enthalpy_at_298_K_kJ_per_mol": {"ωB97M-V": -4.1, "PBE0-D3(BJ)": -3.8, "r²SCAN-D4": -6.4, "ωB97M(2)": -4.7, "CCSD(T)": -3.8}, "agreement": "The 5 values leave its sign open, as at least one is within 4 kJ/mol of zero. They span 3 kJ/mol, or 64% of ωB97M-V's.", "its_parts_kJ_per_mol": {"ωB97M-V electronic energy": -3.8, "spin–orbit shift": 0.0, "PBE0-D3(BJ) zero-point energy": 2.1, "heating to 298 K": -2.3}, "PBE0-D3(BJ)_entropy_at_298_K_J_per_mol_K": 30, "ωB97M-V_Gibbs_energy_at_1_bar_kJ_per_mol": {"298 K": -13, "500 K": -20, "700 K": -27}, "D3(BJ)_dispersion's_part_of_PBE0's_value_kJ_per_mol": 13.6}, "barrier": {"path": "One step, in the reactant's spin, in which one molecule of the co-reactant binds to the centre, and passes a hydrogen to the leaving ligand's donor atom. No other mechanism was searched, and one may be faster. Any complex of the two reactants isn't calculated here. Where a Lewis acid meets a base such as NH3 or H2O, the barrier from their complex can be higher by 100 kJ/mol or more.", "search": "It's the lowest found in 48 tries with the learned potential OrbMol-v2, refined in PBE0-D3(BJ). Only the potential's own saddle, which lies close by, was followed downhill to both sides.", "check_against_measurements": "This kind of step is unchecked, as the check had no such case. A check on 9 measured activation energies (of β-hydride elimination from alkyls of B, Al and Ga, and of the decay of SiH4, Si2H6 and GeH4) missed its marks, as only 5 gave a saddle in PBE0. With ωB97M-V added for such saddles, 9 of the same cases give one, and ωB97M-V is off by a mean of 10 kJ/mol (6.3%), and most on Si2H6, whose saddle lies under its products. Its changes between like molecules are 83% off, and too few are clear for a verdict.", "from_the_separate_reactants_to_the_saddle_without_tunnelling": {"enthalpy_at_298_K_kJ_per_mol": {"ωB97M-V": 116.5, "PBE0-D3(BJ)": 103.8, "r²SCAN-D4": 103.4, "ωB97M(2)": 120.2, "CCSD(T)": 119.6}, "agreement": "The 5 values agree on its sign. They span 17 kJ/mol, or 14% of ωB97M-V's.", "its_parts_kJ_per_mol": {"ωB97M-V electronic energy": 122.3, "spin–orbit shift": 0.0, "PBE0-D3(BJ) zero-point energy": 1.0, "heating to 298 K": -6.7}, "PBE0-D3(BJ)_entropy_at_298_K_J_per_mol_K": -176, "ωB97M-V_Gibbs_energy_at_1_bar_kJ_per_mol": {"298 K": 169, "500 K": 204, "700 K": 238}, "D3(BJ)_dispersion's_part_of_PBE0's_value_kJ_per_mol": -17.1}, "saddle_in_PBE0-D3(BJ)": {"imaginary_wavenumber_cm⁻¹": 1301, "breaking": [{"bond": "N–H", "length_Å": 1.328, "order": 0.41}, {"bond": "Si–N", "length_Å": 1.897, "order": 0.63}], "forming": [{"bond": "N–H", "length_Å": 1.249, "order": 0.46}, {"bond": "Si–N", "length_Å": 2.048, "order": 0.4}], "moving_hydrogen's_intrinsic_charge_e": 0.29, "centre's_intrinsic_charge_e": 0.77, "atoms_Å": "Si 0.000 0.000 0.000; H -0.555 0.936 -1.027; H 0.783 0.458 1.187; H 1.183 -0.479 -0.836; C -2.054 -2.769 2.745; C -0.587 -2.535 2.438; C -0.196 -2.734 0.975; C 1.320 -2.799 0.854; N -0.823 -1.705 0.116; C -1.326 -2.180 -1.197; C -0.284 -2.920 -2.021; C -2.604 -3.000 -1.046; C -3.818 -2.183 -0.644; H -2.696 -2.044 2.245; H -2.244 -2.686 3.817; H -2.366 -3.768 2.431; H 0.021 -3.224 3.031; H -0.284 -1.530 2.753; H -0.605 -3.700 0.661; H 1.782 -1.893 1.252; H 1.652 -2.913 -0.175; H 1.693 -3.647 1.432; H -1.591 -1.270 -1.750; H 0.625 -2.330 -2.127; H -0.029 -3.883 -1.574; H -0.683 -3.117 -3.017; H -2.799 -3.491 -2.004; H -2.437 -3.808 -0.328; H -4.045 -1.428 -1.401; H -3.664 -1.661 0.301; H -4.700 -2.816 -0.533; N -1.726 0.307 1.058; H -1.644 -0.972 0.707; H -1.640 0.543 2.038; H -2.414 0.917 0.640"}}, "rates": {"method": "Transition-state theory for this one path, with no tunnelling or recrossing, for a free precursor molecule in 100 Pa of the co-reactant. It's capped where the step or its reverse would outrun the collisions of hard spheres 5 Å across. Where the two bind by over about 90 kJ/mol, most of the precursor can be held as their complex, and reacts more slowly than this. It's the forward rate alone, in the high-pressure limit, so a small molecule at a reactor's pressure can be far slower, and a surface far faster. The rates aren't checked against measurements, and an error of 10 kJ/mol changes one 8-fold at 300 °C. The methods share their entropies, whose error can be tenfold too, and isn't in the spread.", "200 °C": {"log10_of_the_rate_per_s": {"ωB97M-V": -12.0, "PBE0-D3(BJ)": -10.6, "r²SCAN-D4": -10.5, "ωB97M(2)": -12.4, "CCSD(T)": -12.3}, "spread_across_methods_in_powers_of_ten": 1.9, "in_ωB97M-V": {"set_by": "the saddle", "ΔH_kJ_per_mol": 117, "log10_of_the_prefactor_of_exp(−ΔH/RT)_per_s": 0.9}}, "300 °C": {"log10_of_the_rate_per_s": {"ωB97M-V": -9.6, "PBE0-D3(BJ)": -8.5, "r²SCAN-D4": -8.4, "ωB97M(2)": -10.0, "CCSD(T)": -9.9}, "spread_across_methods_in_powers_of_ten": 1.5, "in_ωB97M-V": {"set_by": "the saddle", "ΔH_kJ_per_mol": 117, "log10_of_the_prefactor_of_exp(−ΔH/RT)_per_s": 1.1}}, "400 °C": {"log10_of_the_rate_per_s": {"ωB97M-V": -7.9, "PBE0-D3(BJ)": -7.0, "r²SCAN-D4": -6.9, "ωB97M(2)": -8.2, "CCSD(T)": -8.2}, "spread_across_methods_in_powers_of_ten": 1.3, "in_ωB97M-V": {"set_by": "the saddle", "ΔH_kJ_per_mol": 118, "log10_of_the_prefactor_of_exp(−ΔH/RT)_per_s": 1.2}}}, "species": [{"species": "SiH3(NsBu2)", "name": "(di-sec-butylamino)silane (DSBAS)", "formula": "C8H21NSi", "spin": "singlet", "starts_relaxed": {"by the learned potential": 32, "by DFT, until clearly higher": 2}, "in_PBE0-D3(BJ)": {"bonds_to_the_centre": [{"ligand": "H", "count": 2, "distances_Å": {"Si–H": 1.486}, "bond_order": 0.94, "relaxed_force_constant_N_per_m": 278, "ligand's_intrinsic_charge_e": -0.13}, {"ligand": "H", "count": 1, "distances_Å": {"Si–H": 1.496}, "bond_order": 0.89, "relaxed_force_constant_N_per_m": 265, "ligand's_intrinsic_charge_e": -0.17}, {"ligand": "NsBu2", "count": 1, "distances_Å": {"Si–N": 1.716}, "bond_order": 0.9, "relaxed_force_constant_N_per_m": 427, "ligand's_intrinsic_charge_e": -0.32}], "angles_degrees": {"H–Si–H": [107, 110], "H–Si–N": [108, 110, 115]}, "centre's_charge_e": {"intrinsic": 0.76, "Bader": 2.83}, "dipole_moment_D": 1.3, "highest_filled_level_eV": -6.19, "orbital_gap_eV": 5.99, "zero_point_energy_kJ_per_mol": 728.0, "entropy_at_298_K_J_per_mol_K": 487, "strongest_harmonic_infrared_bands_[cm⁻¹,km/mol]": [[971, 213], [1218, 132], [2151, 168], [2213, 204], [3117, 130]], "atoms_Å": "Si 0.000 0.000 0.000; H -1.034 0.853 -0.642; H 0.290 0.497 1.370; H 1.255 0.167 -0.796; C -0.553 -3.335 3.502; C -0.824 -2.279 2.444; C -0.166 -2.561 1.093; C 1.353 -2.630 1.188; N -0.607 -1.604 0.080; C -1.311 -2.136 -1.085; C -0.472 -3.127 -1.884; C -2.675 -2.719 -0.719; C -3.645 -1.681 -0.187; H -0.826 -4.331 3.143; H -1.133 -3.140 4.405; H 0.499 -3.365 3.792; H -0.494 -1.298 2.801; H -1.900 -2.197 2.276; H -0.516 -3.548 0.773; H 1.764 -1.683 1.550; H 1.788 -2.835 0.209; H 1.678 -3.413 1.875; H -1.504 -1.276 -1.740; H 0.484 -2.684 -2.168; H -0.267 -4.035 -1.311; H -0.995 -3.427 -2.794; H -3.094 -3.197 -1.610; H -2.539 -3.521 0.014; H -3.864 -0.926 -0.946; H -3.228 -1.164 0.678; H -4.591 -2.135 0.113"}}, {"species": "NH3", "name": "ammonia", "formula": "H3N", "smiles": "N", "spin": "singlet"}, {"species": "SiH3(NH2)", "name": "aminosilane", "formula": "H5NSi", "spin": "singlet", "starts_relaxed": {"by the learned potential": 24, "by DFT, until clearly higher": 3}, "in_PBE0-D3(BJ)": {"bonds_to_the_centre": [{"ligand": "H", "count": 3, "distances_Å": {"Si–H": 1.485}, "bond_order": 0.94, "relaxed_force_constant_N_per_m": 283, "ligand's_intrinsic_charge_e": -0.14}, {"ligand": "NH2", "count": 1, "distances_Å": {"Si–N": 1.721}, "bond_order": 0.92, "relaxed_force_constant_N_per_m": 386, "ligand's_intrinsic_charge_e": -0.36}], "angles_degrees": {"H–Si–H": [107, 111], "H–Si–N": [108, 116]}, "centre's_charge_e": {"intrinsic": 0.81, "Bader": 2.83}, "dipole_moment_D": 1.26, "highest_filled_level_eV": -7.46, "orbital_gap_eV": 7.09, "zero_point_energy_kJ_per_mol": 131.9, "entropy_at_298_K_J_per_mol_K": 264, "strongest_harmonic_infrared_bands_[cm⁻¹,km/mol]": [[393, 173], [920, 143], [978, 249], [2172, 169], [2226, 208]], "atoms_Å": "Si 0.000 0.000 0.000; H -0.467 -1.001 -0.991; H 0.239 1.310 -0.655; H -1.098 0.192 0.994; N 1.500 -0.551 0.638; H 2.062 0.069 1.198; H 1.583 -1.497 0.972"}}, {"species": "HNsBu2", "name": "di-sec-butylamine", "formula": "C8H19N", "smiles": "CC[C@H](C)N[C@@H](C)CC", "spin": "singlet"}], "run_times": ["search over shapes, conformers and spins, with the learned potential OrbMol-v2, 4 runs (4 to 31 atoms): 11 to 157 s each on 4 vCPUs (AMD EPYC).", "PBE0-D3(BJ) relaxations and vibrations, in the DFT code (31 atoms): 123 s on 16 vCPUs (AMD EPYC).", "single points in four functionals, with PBE0's charges and bond orders, in the DFT code, 2 runs (31 to 35 atoms): 116 to 155 s each on 16 vCPUs (AMD EPYC).", "PBE0-D3(BJ) relaxations and vibrations, in the DFT code, 2 runs (4 to 7 atoms): 7 to 23 s each on 4 vCPUs (AMD EPYC).", "single points in four functionals, with PBE0's charges and bond orders, in the DFT code, 2 runs (4 to 7 atoms): 15 to 25 s each on 4 vCPUs (AMD EPYC).", "PBE0-D3(BJ) relaxations and vibrations, in the DFT code (28 atoms): 186 s on 8 vCPUs (AMD EPYC).", "single points in four functionals, with PBE0's charges and bond orders, in the DFT code (28 atoms): 158 s on 8 vCPUs (AMD EPYC).", "CCSD(T) in a triple-zeta basis, and MP2 in a quadruple-zeta one, in the DFT code (31 atoms): 32 s on one H200.", "CCSD(T) in a triple-zeta basis, and MP2 in a quadruple-zeta one, in the DFT code, 2 runs (4 to 7 atoms): 3 to 10 s each on 4 vCPUs (AMD EPYC).", "CCSD(T) in a triple-zeta basis, and MP2 in a quadruple-zeta one, in the DFT code (28 atoms): 606 s on 32 vCPUs (AMD EPYC).", "search for the saddle point, with the learned potential OrbMol-v2 (35 atoms): 1,077 s on 4 vCPUs (AMD EPYC).", "PBE0-D3(BJ) saddle search and vibrations, in the DFT code (35 atoms): 174 s on 16 vCPUs (AMD EPYC).", "CCSD(T) in a triple-zeta basis, and MP2 in a quadruple-zeta one, in the DFT code (35 atoms): 68 s on one H100."]}